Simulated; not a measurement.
{"formula": "MnRh14Cu", "space_group": "P4/mmm", "property": "magnetic ground state among collinear orders", "method": {"name": "r²SCAN", "program": "dft", "known_error": "On metals of V to Ni other than oxides and halides in our tests, it told rightly whether a magnet has a net moment or is an antiferromagnet in 82 of 96, made strong magnets' net moments 14% too large on average, and gave moments to 13 of 22 that have no magnetic order. Its competing phases and elements may have used any of our builds. Put on one zero, their energies agreed within 0.13 meV per atom in nine of ten, but about one magnetic run in fifty ended in another state."}, "notes": ["The moments are spins alone, and a site's is that within a sphere whose radius is about 0.4 of its atom's shortest bond.", "A label such as Rh1 counts that element's sites, in the structure's order.", "The polarisation is averaged over about 0.1 eV.", "Moments that are too large can reverse the polarisation's sign, as they do in iron.", "In our tests r²SCAN made most magnetic metals' net moments too large, a few by over half. A weak moment can be several times too large, and even a large one may not be real."], "caution": "Some of these results are doubtful; see the notes after them.", "structure": {"cell": {"a": 5.36, "c": 7.589}, "sites": [["Mn", "1a", 0, 0, 0], ["Rh", "1b", 0, 0, 0.5], ["Rh", "1d", 0.5, 0.5, 0.5], ["Rh", "2e", 0, 0.5, 0.5], ["Rh", "2f", 0, 0.5, 0], ["Rh", "8r", 0.2501, 0.2501, 0.2501], ["Cu", "1c", 0.5, 0.5, 0]], "relaxed_in": "r²SCAN", "starting_structure": "a calculated one from the Alexandria database"}, "values": {"magnetic_order": "ferrimagnetic", "kind_of_order_is_decided_in_this_method": true, "net_moment_μB_per_formula_unit": 1.46, "magnetisation_T": 0.078, "site_moments_μB": {"Mn": 3.69, "Rh1": -0.11, "Rh2": -0.51, "Rh3": -0.28, "Rh4": -0.09, "Rh5": -0.11, "Cu": -0.05}, "spin_polarisation_at_fermi_level_percent": 3, "list_of_orders": [{"order": "parallel spins on Mn with Rh2 opposed", "energy_meV_per_magnetic_atom": 0}, {"order": "spins opposed in all of the Mn–Mn pairs at 5.36 Å and all at 7.59 Å", "energy_meV_per_magnetic_atom": 13.3}, {"order": "spins opposed in none of the Mn–Mn pairs at 5.36 Å and all at 7.59 Å", "energy_meV_per_magnetic_atom": 15.8}, {"order": "spins opposed in half of the Mn–Mn pairs at 5.36 Å and none at 7.59 Å", "energy_meV_per_magnetic_atom": 26}]}, "ground_state": {"method": "r²SCAN", "program": "dft", "energy_above_hull_meV_per_atom": 34}, "notes_on_the_results": {"notes": ["By their coarse meshes of k-points, the list's energies can be several meV off.", "This is the lowest state found from eight collinear starts. The list's distances and energies, per Mn, are from rougher runs with fewer k-points, on the structure relaxed from parallel spins. With the two compared states relaxed and with the full k-points, the best other state whose large spins aren't parallel lies 9.1 meV per Mn higher. The list leaves out further states, from +27 up."]}}